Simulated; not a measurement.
{"film": "organosilicate glass (SiCOH) with one methyl group to each Si", "guest": "Rb", "method": "Plane-wave PAW DFT in our DFT code, at Γ, in fixed periodic cells with one added atom of the guest. Many starts were proposed by a learned potential, and r²SCAN found every structure here, with a cutoff of 330 eV, coarse grids and a held total spin. Energies are single points at those structures, with a free spin and the program's search for lower electronic states, in r²SCAN, r²SCAN+rVV10 and PBEsol at 570 eV, and in HSE06 and DD-PBE0 at 510 eV. (The cutoffs are smooth, and the program's warnings quote their upper ends, 10% higher.) Another method may prefer another site, spin or path than r²SCAN's. DD-PBE0 is PBE0 with 1/ε∞ of exact exchange, here 0.47. A full shell with a wide gap was tested for a magnetic state only in r²SCAN. There is no spin–orbit coupling, and no thermal or zero-point term. A cell's highest filled and lowest empty Kohn–Sham levels are given where they lie at the guest, shifted for its images, which can put them outside the gap.", "cells": "The film is modelled by 5 periodic cells, with no surface, which were chosen from 12 for a low energy and a wide gap. Each was built from chosen groups, with no dangling bond, by Wooten, Winer and Weaire's bond switching on our own rough springs, at a chosen 1.3 g/cm³, so its chemistry is assumed, and a deposited film has more defects. The learned potential PET-MAD-S 1.6 then relaxed each, with or without a brief anneal, and kept whichever of 70 or more local disturbances lowered it, and r²SCAN+rVV10 relaxed it to zero stress. This record uses 3 of them.", "check_against_measurements": "We found no measured energy of solution or charge level to check these against. Ten ions' bonds in silica, two silicate glasses and As₂Se₃ were a mean of 3.7% from those in X-ray absorption, and mostly too long, which missed our mark of 3%. The measured ions have compensating charges nearby, which these lack, and six are in a glass of another composition.", "known_errors": "Cells scatter by a median 0.14 eV, and in 10 trials another seed's first search moved the stablest energy by a mean of 0.15 eV (each about 6% of a typical one), and at worst by 0.65 eV. In cells four times as large, 9 energies at charge +1 moved by a mean of 0.02 eV (about 1%), 16 at +2 by 0.10 eV (2%), and 10 at higher charges by 0.25 eV (5%), and at worst by 0.53 eV. About a tenth of charged sites have a potential that is centred away from the guest, and can be further off. VASP's r²SCAN, at the same structures, differed from 21 energies of solution by a mean of 0.04 eV (1.5%). A search twice as hard found a site over 0.1 eV lower for 16 of 81 charges, and ended that much higher for 3. Real films have rarer and deeper sites, and other defects, than a few small cells do, and their density may differ.", "film_alone": {"atoms_in_a_cell": {"Si": 22, "C": 22, "O": 33, "H": 66}, "density_g_per_cm3": 1.5, "r²SCAN_permittivity_at_Γ_as_a_median_of_three_cells": {"static": 3.07, "optical": 2.14}, "gap_at_Γ_eV": {"r²SCAN": 6.06, "r²SCAN+rVV10": 5.91, "PBEsol": 5.47, "HSE06": 6.88, "DD-PBE0": 9.55}}, "definitions": "An energy of solution is that of moving one atom from its own crystal (bcc Rb, relaxed in each semilocal method on a dense mesh), or from the vacuum, to the lowest site found in a cell. Any electrons go to or from the middle of that method's gap. A real contact sets another Fermi level, and each eV higher adds the charge × 1 eV, so a negative energy needn't mean that the metal dissolves. A charge is the whole cell's, and needn't be the guest's oxidation state. Its images are corrected by Kumagai and Oba's scheme. Charges from 0 to +1 were tried. A learned potential relaxed over 100 starts in a cell, in its voids and its bonds, and at each charge r²SCAN relaxed the lowest few and some others. The guest replaces no atom, so a slow reaction with the film could end lower. A charge has values only if r²SCAN leaves no loose electron, hole or spin in the film in at least half of the cells, though the film's own bonds may take up or give a pair of electrons. A level under 0 or over the gap lies in a band. Two of the film's atoms count as bonded up to 0.33 Å over their covalent radii's sum, unless both are Si, Ge, B or P and they share two or more N, O or C neighbours. A bond is listed as broken or made only if their distance also changes by over 0.5 Å, and a metal's contacts with metals, Si or Ge aren't listed.", "stablest_charge_at_mid-gap": {"r²SCAN": "+1", "r²SCAN+rVV10": "+1", "PBEsol": "+1", "HSE06": "+1", "DD-PBE0": "+1"}, "its_mean_energy_of_solution_eV": {"from_its_crystal": {"r²SCAN": -1.5, "r²SCAN+rVV10": -1.74, "PBEsol": -1.29}, "from_the_free_atom": {"r²SCAN": -2.24, "r²SCAN+rVV10": -2.57, "PBEsol": -2.13, "HSE06": -2.19, "DD-PBE0": -2.54}}, "references'_moments_μB": {"the_free_atom": 1.0}, "methods_agree_on": {"the_sign_from_its_crystal": true, "the_sign_from_the_free_atom": true}, "by_charge": {"+1": {"mean_from_its_crystal_eV": {"r²SCAN": -1.5, "r²SCAN+rVV10": -1.74, "PBEsol": -1.29}, "mean_from_the_free_atom_eV": {"r²SCAN": -2.24, "r²SCAN+rVV10": -2.57, "PBEsol": -2.13, "HSE06": -2.19, "DD-PBE0": -2.54}, "r²SCAN_lowest_sites": {"cell 1": {"from_its_crystal_eV": -1.59, "charge_correction_in_that_eV": 0.57, "film's_bonds_changed": "none", "neighbours_Å": "H 2.87, O 2.99, H 3.06, O 3.09, O 3.13, O 3.30, O 3.31", "guest's_Bader_charge_e": 0.92, "cell's_moment_μB": 0, "atoms_within_3.6_Å_of_the_guest_xyz": "H 0.70 -1.20 2.51; O 2.22 -1.02 -1.73; H -0.45 2.04 2.24; O 2.44 1.46 -1.21; H -1.68 -1.82 -1.91; O 2.40 1.43 1.42; H -2.75 0.96 -1.35; H -1.04 -3.00 -0.75; O -2.85 -1.33 0.99; O 1.60 -2.89 -0.09; H -1.18 1.96 -2.65; C 0.83 -2.29 2.55; C -1.93 -2.69 -1.30; H -0.13 -2.76 2.31"}, "cell 2": {"from_its_crystal_eV": -1.36, "charge_correction_in_that_eV": 0.58, "film's_bonds_changed": "none", "neighbours_Å": "H 2.70, H 2.87, H 2.87, H 2.91, O 2.91, O 3.02, H 3.04, O 3.06, O 3.40", "guest's_Bader_charge_e": 0.91, "cell's_moment_μB": 0, "atoms_within_3.6_Å_of_the_guest_xyz": "H 0.24 -2.61 0.66; H -1.03 -1.84 -1.95; H -2.11 0.81 -1.77; H -0.64 0.87 2.70; O 2.24 1.85 0.19; O 1.13 1.79 -2.16; H 0.66 -1.60 -2.50; O -2.88 -0.67 0.79; H 0.15 -1.71 2.78; H -1.80 1.95 1.90; C -1.69 1.16 2.66; H 3.17 -1.10 0.20; Si 1.57 2.81 -0.96; C -0.35 -1.85 -2.80; O 0.20 3.38 -0.29; H 1.40 -0.49 3.09; H 3.03 -0.74 -1.53; H -1.02 -3.39 -0.33; C -0.24 -3.55 0.41"}, "cell 3": {"from_its_crystal_eV": -1.54, "charge_correction_in_that_eV": 0.57, "film's_bonds_changed": "none", "neighbours_Å": "H 2.87, O 2.93, O 2.94, H 2.99, H 3.01, O 3.04, O 3.05, O 3.09", "guest's_Bader_charge_e": 0.91, "cell's_moment_μB": 0, "atoms_within_3.6_Å_of_the_guest_xyz": "H -2.52 0.38 -1.31; O 1.82 -1.98 1.16; O -1.70 2.21 0.94; H 0.15 -0.66 2.91; H -1.45 1.53 -2.15; O 2.44 0.43 1.76; O 0.53 2.09 2.16; O -2.33 -1.76 1.01; H 2.57 1.52 -0.91; H 0.46 3.01 -1.02; C -2.42 1.40 -1.66; H 2.71 0.22 -2.12"}}}}, "charges_with_no_value": {"0": "In r²SCAN an electron lies in the film, away from the guest, in most or all of the cells."}, "run_times": ["the guest's starting places, by geometry alone, 3 runs: 16 to 21 s each on 4 vCPUs (AMD EPYC 9755).", "relaxations with a learned potential, and not DFT, 12 runs (144 atoms): 4 to 38 s each on one shared H100.", "relaxations at each charge, in r²SCAN at the searches' cutoff, in our DFT code, 3 runs (144 atoms): 42 to 56 s each on one H100.", "single points in r²SCAN, then r²SCAN+rVV10, then PBEsol, with the search for lower states, in our DFT code, 6 runs (143 to 144 atoms): 48 to 132 s each on 8 vCPUs (AMD EPYC, AMD EPYC 9755, Intel Xeon).", "single points in HSE06, then DD-PBE0, with the search for lower states, in our DFT code, 3 runs (143 atoms): 13 to 17 s each on one H200.", "single points in HSE06, then DD-PBE0, with the search for lower states, in our DFT code, 3 runs (144 atoms): 15 to 23 s each on one H100.", "relaxations of the film with the guest taken out, in r²SCAN at the searches' cutoff, in our DFT code, 3 runs (143 atoms): 104 to 170 s each on 4 vCPUs (AMD EPYC 9755).", "the free atom in r²SCAN, in our DFT code (1 atoms): 24 s on 8 vCPUs (AMD EPYC).", "the free atom in r²SCAN+rVV10, in our DFT code (1 atoms): 31 s on 8 vCPUs (AMD EPYC).", "the free atom in PBEsol, in our DFT code (1 atoms): 10 s on 8 vCPUs (AMD EPYC).", "the free atom in HSE06, in our DFT code (1 atoms): 27 s on 8 vCPUs (AMD EPYC).", "the free atom in DD-PBE0, in our DFT code (1 atoms): 44 s on 8 vCPUs (AMD EPYC).", "the guest's own crystal, relaxed in r²SCAN, in our DFT code (1 atoms): 12 s on 8 vCPUs (AMD EPYC).", "the guest's own crystal, relaxed in r²SCAN+rVV10, in our DFT code (1 atoms): 15 s on 8 vCPUs (AMD EPYC).", "the guest's own crystal, relaxed in PBEsol, in our DFT code (1 atoms): 9 s on 8 vCPUs (AMD EPYC)."]}